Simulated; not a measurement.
{"formula": "Ba5Sr2Mg", "space_group": "Pmc2_1", "property": "orbital make-up of the electronic states", "method": {"name": "r²SCAN, with Löwdin's projections of the states", "program": "our DFT code", "known_error": "In our tests on 61 crystals, our DFT code and VASP agreed within 0.05 eV on a centre and 1 point on a share nine times in ten, but another choice of orbitals often changes a share by 10 to 60% of itself, and typically moves a centre by 0.1 eV, or by 0.3 for an early metal's d and 0.7 for a metal's p."}, "notes": ["Our DFT code projects the states on free atoms' orbitals, made orthogonal by Löwdin's method, and our own script averages over energy, so counts and shares are approximate.", "A shell's centre is the mean energy of the middle 80% of its filled states, over all its element's atoms, and its marks are the means around their 10% and 90% points. Its count includes its share of the bonds, so a formally empty shell has one too.", "Energies are from the Fermi level, and states are counted down to −17 eV. A shell may have gaps between its marks, so its centre is a mean and needn't be a level. Weight in a distant band can pull a mark far out, and the centre too.", "Densities of states are of both spins, and are converged to about 5%, except beside narrow peaks and in dips. Those at the Fermi level are averaged over about 0.1 eV, so beside a steep edge they take in its tail.", "The rest of the states lies in shells that aren't named, such as most elements' outer s, or in no orbital, as between the atoms. Most metals' empty p shells aren't projected on, so their neighbours' counts and shares take in part of that weight.", "The empty d shells of Ba and Sr are projected on for the shares, and not for the counts.", "The d shells of Ba and Sr are wide enough to take in part of the neighbours' states, so their weight at the Fermi level can be too high.", "These states are calculated without spin–orbit coupling, which would split Ba 5p."], "caution": "The crystal's structure or ground state is in some doubt; see the notes after the results.", "structure": {"cell": {"a": 4.511, "b": 10.477, "c": 19.749}, "sites": [["Ba", "2a", 0, 0.2187, 0], ["Ba", "2a", 0, 0.233, 0.4586], ["Ba", "2a", 0, 0.2481, 0.2254], ["Ba", "2b", 0.5, 0.0606, 0.832], ["Ba", "2b", 0.5, 0.4712, 0.6075], ["Sr", "2b", 0.5, 0.0677, 0.6238], ["Sr", "2b", 0.5, 0.4542, 0.8444], ["Mg", "2a", 0, 0.2828, 0.7249]], "relaxed_in": "r²SCAN", "starting_structure": "a calculated one from the Alexandria database"}, "values": {"filled_shells": {"Ba 5p": {"electrons_per_atom": 6.0, "centre_eV": -14.65, "lower_mark_eV": -14.8, "upper_mark_eV": -14.5}}, "states_at_the_fermi_level_per_eV_per_atom": 0.91, "mean_states_per_eV_per_atom_in_ranges_from_the_fermi_level": {"−1.5 to 0 eV": 0.97, "−0.3 to 0 eV": 1.09, "0 to 0.3 eV": 1.0, "0 to 1.5 eV": 1.52}, "shares_at_the_fermi_level_percent": {"Ba 5d": 62, "Sr 4d": 19, "the rest": 19}, "states_at_the_fermi_level_per_eV_per_atom_of_its_element": {"Ba 5d": 0.9, "Sr 4d": 0.69}}, "ground_state": {"method": "r²SCAN", "program": "our DFT code", "energy_above_hull_meV_per_atom": 31, "magnetic_order": "antiferromagnetic"}, "notes_on_the_results": {"notes": ["Within 1.5 eV of the Fermi level the density of states, per eV and atom and averaged over about 0.1 eV, is highest (1.90) at the upper end of that range. Within 1.5 eV of the Fermi level it is lowest (0.58) at the lower end of that range.", "The remaining notes are on the crystal's structure and ground state.", "The crystal's relaxation began in space group Pbam with 16 atoms in the primitive cell, and didn't keep that symmetry.", "DFT often gives a metal weak moments that the real one lacks, so this one's may not be real."]}, "run_times": {"this_property": ["Our DFT code, r²SCAN single point with density of states, with its SCF unconverged, 2 runs (32 atoms, 72 k-points, 240-point k-mesh for the density of states, spin-polarised): 45 to 46 min each on 16 vCPUs (AMD EPYC).", "Our DFT code, r²SCAN single point with density of states, 2 runs (32 atoms, 72 k-points, 240-point k-mesh for the density of states, spin-polarised): 37 to 58 min each on 32 vCPUs (AMD EPYC).", "Together these used 75 vCPU-hours.", "Of these, the runs added for the analysis of the shells (methods run: r²SCAN) used 32 vCPU-hours.", "Of these, the runs added for the analysis of the Fermi level (methods run: r²SCAN) used 43 vCPU-hours.", "A calculation may also rest on runs that weren't added for it."]}}